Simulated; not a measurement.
{"formula": "K2NpPuO6", "space_group": "Fm-3m", "property": "band gap", "method": {"name": "HSE06, without phonons or spin–orbit coupling", "program": "dft", "known_error": "We have no test on such magnets, and in our tests on four magnetic dioxides of actinides HSE06 missed the measured gap by 0.3 eV on average."}, "notes": ["Whether the gap is direct is judged in the zone of the magnetic cell, which is twice as large as the crystal's primitive cell and folds its bands.", "Spin–orbit coupling, which is left out, splits a partly filled f shell, and may change this gap markedly.", "The remaining notes are on the crystal's structure and ground state.", "A partly filled 5f shell has several states in r²SCAN, and a calculation can end in one that is up to 0.1 eV per atom above the lowest, with another gap and another ranking of the magnetic orders.", "The ground state's moments on neptunium and plutonium are the spins alone, without the orbital moments that spin–orbit coupling brings. The real moments on neptunium and plutonium, and their order, may be quite different, or they may vanish.", "r²SCAN puts the filled 5f levels of neptunium and plutonium too high and the empty ones too low, so the real gap may be much wider than r²SCAN's, as it was by 1.5 to 2 eV in our tests of three dioxides.", "r²SCAN can choose the wrong magnetic order, or give one to a crystal that really has none."], "caution": "The crystal's structure or ground state is in some doubt; see the notes after the results.", "structure": {"cell": {"a": 8.56}, "sites": [["K", "8c", 0.25, 0.25, 0.25], ["Np", "4a", 0, 0, 0], ["Pu", "4b", 0.5, 0.5, 0.5], ["O", "24e", 0.2414, 0, 0]], "relaxed_in": "r²SCAN", "starting_structure": "a calculated one from the Alexandria database"}, "values": {"band_gap_eV": 2.77, "gap_type": "indirect", "least_direct_gap_eV": 3.01, "band_gap_with_spin_orbit_eV": null}, "ground_state": {"method": "r²SCAN", "program": "dft", "energy_above_hull_meV_per_atom": 48, "band_gap_eV": 1.08, "band_gap_with_spin_orbit_eV": 0.86, "magnetic_order": "antiferromagnetic"}, "notes_on_the_results": {"notes": ["HSE06 with spin–orbit coupling isn't set up here for magnets. The change that the coupling makes in r²SCAN would leave a gap of 2.55 eV, but what it does to this partly filled shell there needn't hold in HSE06.", "The remaining notes are on the crystal's structure and ground state.", "Its orbitals stay ordered only under a strain of 1.5%, more than they cause, so that was kept, and its energy is a little above its minimum.", "A distortion to a lower symmetry strains the crystal by up to 0.6% and shifts atoms by up to 0.02 Å, which is averaged out in the structure that is given."]}, "run_times": {"this_property": ["HSE06 single point with band energies, 2 runs (20 atoms, 24 k-points, bands at 5 k-points, spin-polarised): 4.0 to 5.6 min each on 16 vCPUs.", "PBEsol+U single point, 2 runs (20 atoms, 8 k-points, spin-polarised): 27 to 36 s each on 4 vCPUs (Intel Xeon).", "PBEsol+U search for the lowest filling of the orbitals (20 atoms, 8 k-points, spin-polarised, light settings): 3.5 min on 4 vCPUs (Intel Xeon).", "Together these used 2.9 vCPU-hours."]}}